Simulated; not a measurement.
{"formula": "HfZrTiNi2Pd2As4", "space_group": "Pm", "property": "electric field gradients and quadrupole couplings", "method": {"name": "r²SCAN", "program": "our DFT code", "known_error": "In our tests on 74 crystals, 83 quadrupole couplings of various elements lay typically 10% from the measured ones, and within 25% four times in five, though small ones can be far off."}, "notes": ["The gradients are for atoms at rest. Vzz is the tensor's principal value of largest size. A coupling is the size of eQVzz/h, for the isotope's tabulated quadrupole moment Q (Stone, IAEA, INDC(NDS)-0833, 2021). A site's number counts its element's sites in the structure's order.", "Spin–orbit coupling is left out, which can move the gradients at and beside Hf. In our tests it moved some heavy elements' by next to nothing, and Bi's in Bi₂Se₃ by over half."], "caution": "Some of these results are doubtful; see the notes after them.", "values": {"sites": {"Hf": {"Vzz_1e21_V_per_m2": -13.4, "asymmetry": 0.78, "isotope": "177Hf", "quadrupole_coupling_size_MHz": 1091, "highest_NQR_line_MHz": 219}, "Zr": {"Vzz_1e21_V_per_m2": -3.22, "asymmetry": 0.14, "isotope": "91Zr", "quadrupole_coupling_size_MHz": 13.7, "highest_NQR_line_MHz": 4.1}, "Ti": {"Vzz_1e21_V_per_m2": 0.63, "asymmetry": 0.87, "isotope": "49Ti", "quadrupole_coupling_size_MHz": 3.74, "highest_NQR_line_MHz": 0.736}, "Ni1": {"Vzz_1e21_V_per_m2": 0.95, "asymmetry": 0.1, "isotope": "61Ni", "quadrupole_coupling_size_MHz": 3.73, "highest_NQR_line_MHz": 1.87}, "Ni2": {"Vzz_1e21_V_per_m2": -1.38, "asymmetry": 0.94, "isotope": "61Ni", "quadrupole_coupling_size_MHz": 5.42, "highest_NQR_line_MHz": 3.08}, "Pd1": {"Vzz_1e21_V_per_m2": null}, "Pd2": {"Vzz_1e21_V_per_m2": null}, "As1": {"Vzz_1e21_V_per_m2": 11.8, "asymmetry": 0.06, "Vzz_axis": "at 14° to its shortest bond (to Ni)", "isotope": "75As", "quadrupole_coupling_size_MHz": 88.8, "highest_NQR_line_MHz": 44.4}, "As2": {"Vzz_1e21_V_per_m2": 4.07, "asymmetry": 0.17, "Vzz_axis": "towards a neighbouring Pd", "isotope": "75As", "quadrupole_coupling_size_MHz": 30.6, "highest_NQR_line_MHz": 15.4}, "As3": {"Vzz_1e21_V_per_m2": 1.32, "asymmetry": 0.13, "Vzz_axis": "towards a neighbouring Ni", "isotope": "75As", "quadrupole_coupling_size_MHz": 9.95, "highest_NQR_line_MHz": 4.99}, "As4": {"Vzz_1e21_V_per_m2": 14.8, "asymmetry": 0.71, "Vzz_axis": "at 51° to its shortest bond (to Ni)", "isotope": "75As", "quadrupole_coupling_size_MHz": 111, "highest_NQR_line_MHz": 60.1}}}, "structure": {"cell": {"a": 6.384, "b": 3.791, "c": 7.477, "beta": 91.56}, "sites": [["Hf", "1a", 0, 0, 0], ["Zr", "1b", 0.0717, 0.5, 0.3711], ["Ti", "1b", 0.571, 0.5, 0.5026], ["Ni", "1a", 0.3933, 0, 0.2447], ["Ni", "1b", 0.6798, 0.5, 0.1279], ["Pd", "1a", 0.8865, 0, 0.6267], ["Pd", "1b", 0.1733, 0.5, 0.7543], ["As", "1a", 0.3118, 0, 0.5569], ["As", "1a", 0.763, 0, 0.3021], ["As", "1b", 0.3076, 0.5, 0.0703], ["As", "1b", 0.7412, 0.5, 0.8186]], "relaxed_in": "r²SCAN", "starting_structure": "a calculated one from the Open Quantum Materials Database"}, "ground_state": {"method": "r²SCAN", "program": "our DFT code", "energy_above_hull_meV_per_atom": 20, "magnetic_order": "none"}, "notes_on_the_results": {"notes": ["In 10²¹ V/m², Vzz comes out as +3.43 (asymmetry 0.02) at Pd1 and −4.99 (asymmetry 0.09) at Pd2. That isn't given as a value, since it's what is left of large parts that cancel, on which our codes have disagreed.", "By Löwdin's projections, As1's p orbital along the axis of Vzz holds 1.22 electrons, and the two across it 1.32 each on average; As2's p orbital along the axis of Vzz holds 1.31 electrons, and the two across it 1.32 each on average; As4's p orbital along the axis of Vzz holds 1.15 electrons, and the two across it 1.30 each on average. These counts move charge from anions to cations, so they compare only between sites with like neighbours, and to about 0.03 electron. In our tests an imbalance of under 0.2 electron followed the gradient poorly.", "The gradient at Ni1 and Ni2 is less sure than the known error says. In our repeats of gradients over 0.3 × 10²¹ V/m² that passed our other checks, our DFT code's and VASP's sizes differed by over a quarter at 17 of 48 sites of Ni and 12 of 44 of Ir, against 4% of all others.", "At Hf, Zr, Ti, Ni1 and Ni2, a coarser mesh of k-points may change the gradient by up to a quarter, or by 0.04 × 10²¹ V/m² where it is small.", "Where the asymmetry is near 1, Vzz's sign and axis say little."]}, "run_times": {"this_property": ["Our DFT code, r²SCAN single point with electric field gradients, 2 runs (11 atoms): 29 s (480 k-points) and 58 s (1,008 k-points) on 16 vCPUs (AMD EPYC).", "Our DFT code, r²SCAN single point (11 atoms, 480 k-points): 35 s on 16 vCPUs (AMD EPYC).", "Together these used 33 vCPU-minutes."]}}